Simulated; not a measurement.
{"formula": "Rb4NaHg3F12", "space_group": "Im-3m", "property": "magnetic ground state among collinear orders", "method": {"name": "r²SCAN", "program": "dft", "known_error": "On oxides and halides that come out as metals without a U in our tests, it told rightly whether a magnet has a net moment or is an antiferromagnet in 25 of 44, and gave moments to 32 of 38 that have no magnetic order. Its competing phases and elements may have used any of our builds. Put on one zero, their energies agreed within 0.13 meV per atom in nine of ten, but about one magnetic run in fifty ended in another state."}, "notes": ["The moments are spins alone, and a site's is that within a sphere whose radius is about 0.4 of its atom's shortest bond.", "A label such as F1 counts that element's sites, in the structure's order.", "The values with spin–orbit coupling rest on a further run, with no atom moved and the spins started along c. All the others leave it out.", "Without a U, r²SCAN can turn an insulating oxide or halide with moments into a metal.", "r²SCAN can give a metal moments that are too large, or that the real one lacks, and can choose the wrong order."], "caution": "Some of these results are doubtful; see the notes after them.", "values": {"magnetic_order": "ferromagnetic", "kind_of_order_is_decided_in_this_method": true, "net_moment_μB_per_formula_unit": 1.0, "magnetisation_T": 0.032, "site_moments_μB": {"Hg": 0.12, "F1": 0.06, "F2": 0.05}, "spin_polarisation_at_fermi_level_percent": -88, "with_spin_orbit": {"net_spin_moment_μB_per_formula_unit": 0.86}, "without_it_on_the_same_k_points": {"net_spin_moment_μB_per_formula_unit": 0.95}, "list_of_orders": [{"order": "parallel spins", "energy_meV_per_magnetic_atom": 0}, {"order": "no moments", "energy_meV_per_magnetic_atom": 1.4}]}, "structure": {"cell": {"a": 8.949}, "sites": [["Rb", "8c", 0.25, 0.25, 0.25], ["Na", "2a", 0, 0, 0], ["Hg", "6b", 0, 0.5, 0.5], ["F", "12d", 0.25, 0, 0.5], ["F", "12e", 0.2561, 0, 0]], "relaxed_in": "r²SCAN", "starting_structure": "a calculated one from the Alexandria database"}, "ground_state": {"method": "r²SCAN", "program": "dft", "energy_above_hull_meV_per_atom": 1}, "notes_on_the_results": {"notes": ["By their coarse meshes of k-points, the list's energies can be several meV off.", "The polarisation is averaged over about 0.1 eV, and is negative since it favours the minority spin.", "The pairs that F bridges at over 140° are Hg–F–Hg at 4.47 Å (180°).", "This is the lowest state found from five collinear starts. The list's distances and energies, per Hg, are from rougher runs with fewer k-points, on the structure relaxed from parallel spins. With the full k-points, and relaxed only where that promised a gain, the best other state lies 11.9 meV per Hg higher.", "The ground state's Fermi level lies about 0.3 eV below a gap of about 2.3 eV, with 1 hole between them for every 20 atoms. A functional without exact exchange, or a high symmetry, can spread out a carrier that the real crystal traps. The majority spin has a gap of 2.63 eV, with the Fermi level within 0.05 eV of its lower edge."]}}